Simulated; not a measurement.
{"formula": "RbCa2Ta3O10", "space_group": "P4/mmm", "property": "Seebeck coefficient against doping and temperature", "of": {"carriers": "electrons"}, "method": {"name": "Boltzmann equation at a constant relaxation time, on HSE06's bands with spin–orbit coupling, as our own script fitted them to its levels and r²SCAN's", "program": "The DFT code and BoltzTraP2 26.3.1", "known_error": "In our only tests with gaps over 1 eV in r²SCAN, on three oxides and TiCoSb, whose gaps reach 2.2 eV, it fell short of all 14 measured coefficients, typically by a third. Our checks add no k-points between the lines that a note describes, so a value can occasionally be off by several times what they show, above all where many bands cross near an edge, as in a supercell."}, "notes": ["Each mass is that of one parabolic band with as many electrons and the same conductivity or Seebeck coefficient.", "While one sign of carrier conducts, the coefficient depends on how the relaxation time changes with energy, and not on its length. The second set of values has scattering in proportion to the density of states, which in doped crystals missed measurements by more, nearly always falling short, and sometimes had the wrong sign.", "Doping only moves the Fermi level in the static crystal's bands, which is crude at 10²¹ per cm³. Phonon drag and polarons are left out, and whether the crystal can be so doped or so heated isn't calculated.", "The remaining notes are on the crystal's structure and ground state.", "The gap in r²SCAN is typically 20 to 30% too narrow, by our tests."], "caution": "Some of these results are doubtful; see the notes after them.", "values": {"net_doping_per_cm3": [1e+18, 1e+19, 1e+20, 1e+21], "seebeck_coefficient_microvolt_per_K": {"300 K": [-432, -234, -57, null], "600 K": [-492, -294, -103, null], "900 K": [-532, -334, -143, null]}, "seebeck_coefficient_with_scattering_by_density_of_states_microvolt_per_K": {"300 K": [-430, -232, -55, null], "600 K": [-487, -288, -93, null], "900 K": [-516, -317, -116, null]}, "seebeck_coefficient_by_axis_microvolt_per_K": {"a": {"300 K": [-432, -234, -57, null], "600 K": [-492, -294, -103, null], "900 K": [-532, -334, -143, null]}, "c": {"300 K": [null, null, null, null], "600 K": [null, null, null, null], "900 K": [null, null, null, null]}}, "conductivity_over_relaxation_time_1e18_per_ohm_m_s": {"300 K": [0.065, 0.65, 6.3, null], "600 K": [0.064, 0.64, 6.2, null], "900 K": [0.062, 0.62, 6.0, null]}, "conductivity_over_relaxation_time_by_axis_1e18_per_ohm_m_s": {"a": {"300 K": [0.097, 0.97, 9.4, null], "600 K": [0.096, 0.95, 9.3, null], "900 K": [0.093, 0.93, 9.0, null]}, "c": {"300 K": [null, null, null, null], "600 K": [null, null, null, null], "900 K": [null, null, null, null]}}, "fermi_level_above_the_conduction_band_bottom_eV": {"300 K": [-0.08, -0.01, 0.12, null], "600 K": [-0.19, -0.07, 0.12, null], "900 K": [-0.32, -0.14, 0.1, null]}, "conductivity_mass_in_electron_masses": {"300 K": [0.43, 0.43, 0.45, null], "600 K": [0.44, 0.44, 0.46, null], "900 K": [0.45, 0.45, 0.47, null]}, "seebeck_mass_in_electron_masses": {"300 K": [0.62, 0.59, 0.42, null], "600 K": [0.49, 0.48, 0.4, null], "900 K": [0.45, 0.44, 0.41, null]}, "highest_power_factor_over_relaxation_time_1e10_W_per_m_K2_s": {"300 K": 4.0, "600 K": 9.7, "900 K": 18}, "doping_at_that_power_factor_per_cm3": {"300 K": 2e+19, "600 K": 6e+20, "900 K": 7e+20}, "seebeck_coefficient_at_that_power_factor_microvolt_per_K": {"300 K": -169, "600 K": -55, "900 K": -73}, "with_a_coefficient_of_at_least_100_microvolt_per_K": {"highest_power_factor_over_relaxation_time_1e10_W_per_m_K2_s": {"600 K": 7.8, "900 K": 12}, "doping_at_that_power_factor_per_cm3": {"600 K": 4e+19, "900 K": 8e+19}, "seebeck_coefficient_at_that_power_factor_microvolt_per_K": {"600 K": -170, "900 K": -158}}, "gap_of_these_bands_eV": 3.67}, "structure": {"cell": {"a": 3.902, "c": 15.117}, "sites": [["Rb", "1a", 0, 0, 0], ["Ca", "2g", 0, 0, 0.3501], ["Ta", "1d", 0.5, 0.5, 0.5], ["Ta", "2h", 0.5, 0.5, 0.219], ["O", "2e", 0, 0.5, 0.5], ["O", "2h", 0.5, 0.5, 0.1014], ["O", "2h", 0.5, 0.5, 0.371], ["O", "4i", 0, 0.5, 0.2472]], "relaxed_in": "r²SCAN", "starting_structure": "a measured one from the Crystallography Open Database"}, "ground_state": {"method": "r²SCAN", "program": "dft", "energy_above_hull_meV_per_atom": 38, "magnetic_order": "none"}, "notes_on_the_results": {"notes": ["The bands are r²SCAN's, corrected by a fit to HSE06's own levels at 36 k-points. Near the edges the fit misses a point that is left out of it by about 3 meV, on average.", "The bands have a gap of 3.67 eV, against a gap of 2.71 eV in r²SCAN with spin–orbit coupling.", "The sums count the calculated bands' states within 1.2 eV of the band edges, with BoltzTraP2's limit on the Fermi function's argument (fd._FD_XMAX) set to 60. For the second set, our script finds the mean squared velocity at each energy in bins of 0.005 meV, on up to eight randomly shifted k-meshes.", "BoltzTraP2 interpolated the bands from 504 k-points that symmetry leaves distinct, and misses further points near the edges by about 1 meV. The crystal's lattice planes lie up to 15.1 Å apart, so each k-point near a band edge was put on a line of 16 across the zone, at right angles to those planes. As a check, the sums were repeated with lines of half as many, and with a Fourier series that is smoother from one line to the next, each time with other random shifts. That changes the given tables of Seebeck coefficients and conductivities by 4% or less, with a coefficient's size taken as at least 86 μV/K and at most 500. Any that it changes by over 5%, or doesn't give, is null, as is an axis's coefficient wherever its conductivity is. So is any mass or power factor that rests on one, or itself changes by over 10%, or whose best doping isn't settled. The values along an axis are null wherever it conducts under 2% as well as the best, since the fit's errors of a few meV can exceed the bands' own dispersion along it.", "A Seebeck coefficient is also null where the Fermi level would lie over 0.5 eV beyond the gap, which wasn't calculated.", "The values without an axis are for grains of all orientations side by side. It can conduct under 5% as well along c as it does at best, so the coefficient there is of little use.", "The highest power factor is sought among the dopings of 10¹⁷ to 10²¹ per cm³ that give the coefficient the carriers' own sign, and leave the Fermi level within 0.5 eV of the gap. At 600 and 900 K it is still rising at one of those limits. At 600 and 900 K its coefficient is under 100 μV/K in size, so the carriers' own conduction of heat would leave a poor thermoelectric."]}, "run_times": {"this_property": ["r²SCAN+SOC single point with band energies, 6 runs (16 atoms, 36 k-points): from 9 s (bands at 6 k-points) to 24 s (bands at 61 k-points) on 16 vCPUs, summing to 1.7 min.", "Gaussian-process model of a hybrid's correction to the bands, 3 runs: 1 to 3 s each on 4 vCPUs (Intel Xeon), summing to 6 s.", "HSE06+SOC single point with band energies, 2 runs (16 atoms, 18 k-points, light settings): 63 s (bands at 12 k-points) and 91 s (bands at 18 k-points) on 16 vCPUs (AMD EPYC).", "r²SCAN+SOC single point with band energies, 4 runs (16 atoms, 36 k-points): from 68 s (bands at 90 k-points) to 1.8 min (bands at 91 k-points) on 16 vCPUs (Intel Xeon), summing to 5.8 min.", "BoltzTraP2, band interpolation and Boltzmann transport, 3 runs (16 atoms, 13 bands): from 23 s (276 irreducible k-points) to 41 s (504 irreducible k-points) on 4 vCPUs (AMD EPYC), summing to 1.7 min.", "Together these used 2.8 vCPU-hours."]}}